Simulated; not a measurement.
{"step": "IrCl(CO)3* → Ir(CO)3* + Cl*", "covered_by": "C2H5*, 4 in the cell, or 3.9 a nm²", "face": "Ir(111)", "about": "Part of a network of reactions for the thermal atomic layer deposition of Ir on itself. The slab was cut from the crystal at rev-vdW-DF2's lattice (a = 3.859 Å), and is 11.1 Å thick, with its lowest 67% of atoms held. In rev-vdW-DF2's tests of this slab with Cl, CO and an adatom, a finer k-mesh than the energies' moved an energy of adsorption by up to 0.02 eV (1.0%), a wider cell (where the site was the same) by 0.05 eV (2.3%), and more held layers by 0.06 eV (2.9%), where the percentages are of those energies' mean size.", "method": "Plane-wave PAW DFT in our DFT code. rev-vdW-DF2 made the structures and vibrations, from starts that learned potentials proposed, and r²SCAN+rVV10, optB88-vdW and RPBE are single points on those structures. optB88-vdW is close kin to rev-vdW-DF2, so their agreement shows little. RPBE has no dispersion, so it binds large fragments too weakly, to the slab and to each other. A star marks what is adsorbed. Energies are electronic, with no zero-point energy unless they say so. PET-MAD ran with D3 dispersion. The slab is Ir96, with its lowest 64 atoms held, in a cell of 1.03 nm² by 30 Å, with a dipole correction. Its k-mesh is 2×2 shifted for structures and 3×3 shifted for energies, which are extrapolated from a Gaussian smearing of 0.2 eV. Each energy had a search for lower electronic states. rev-vdW-DF2's also tested for a magnet, and the other methods have spin only where it found one. In a bond or a structure the slab's atoms are marked (s) and the layer's (l), and z is from the slab's highest atom under the layer alone. Atoms count as bonded within 1.22 times the sum of their covalent radii plus 0.1 Å, and hollows of different stacking aren't told apart. Wavenumbers are with the slab held still, so by the reduced mass the stretch of a bond to one of its atoms is too low, by up to about half where that atom is much the lighter. The layer is held still too, so the stretch of a heavy atom's bond to one of its light atoms can be several times too low. The layer's copies are spectators, and whatever the equation names is added to them. Every structure has that same count, which stay whole on the slab but are arranged anew, and its energy is taken against the layer alone, as its own search arranged it, which needn't be the lowest way. What is added can squeeze the spectators into the rest of a small cell, which can cost more than on a wide face at this coverage. Only a metal atom that is added, bare or in a complex, may bond to spectators, and not if one of its ligands is their like. Any other bond to one counts as another species, and so as another step. Whether such a layer would form, or last at a process's temperature, isn't tested here. Each reactant and product is at its lowest found, in a cell of its own with the whole layer. But IrCl(CO)3* was sought by landing the free molecule, so a lower form may lie behind a barrier. A path may pass through such a form, and the values still count from the given one.", "the_layer_alone_in_rev-vdW-DF2": {"copies_by_their_bonds": {"C to 1 Ir": 4}}, "search": "The learned potential PET-MAD began 18 scans and 40 guesses with the bonds half made, tried tops in 80 further arrangements of the spectators, and refined the lowest. DFT tried 2 of its lowest paths, and a lower one may exist. Moves between sites, of the spectators too, are taken to be faster than the step.", "known_errors": ["Against 15 barriers of small molecules on Ru, Rh, Ir and NiAl, derived from measurements (three are those of functionals that match molecular beams, one of them RPBE), the mean absolute error was 0.41 eV (46% of the mean size) in rev-vdW-DF2, 0.50 (55%) in r²SCAN+rVV10, 0.35 (39%) in optB88-vdW and 0.16 (18%) in RPBE. On average rev-vdW-DF2 put the 7 from the gas 0.56 eV (77%) too low, the 5 splittings on the surface 0.29 eV (31%) too low and the 3 recombinations 0.28 eV (22%) too high. In rev-vdW-DF2, 29 differences between them of over 0.2 eV (0.87 on average) were 58% off, and 86% had the right sign. So rev-vdW-DF2 missed our pass mark (0.2 eV and 25%, with differences under 50% off and 85% right in sign). RPBE met it. Trends between faces are barely tested. No measured case had a halogen, a precursor or a large ligand, or was on Mo or a silicide.", "In all 26 whole reactions that were checked against tabulated enthalpies (of metal halides, carbonyls and RuO₄), all four methods put the way from the gaseous precursor to the film too far uphill, by a mean 1.6 to 1.9 eV a molecule (47% to 57% of the mean size). Their spread doesn't show this error, and how it's shared among the steps is unknown.", "That check is of clean faces. Among spectators only two values were checked, water's binding among O on Ru and CO's barrier to burning among O on Rh (with 0.44 of a layer, against the measured 0.5), and the mean absolute error was 0.18 eV (20% of the mean size) in rev-vdW-DF2, 0.33 (37%) in r²SCAN+rVV10, 0.18 (21%) in optB88-vdW and 0.27 (30%) in RPBE. These are too few for a pass.", "A lower arrangement may exist. A fragment that is no step's reactant has seldom had such a start.", "Of 161 random states and tops on covered faces, a search twice as long from another seed found one lower by over 0.1 eV for 29 (18%), by 1.12 eV at most, and only a higher one for 25. It found one for 1 of the 2 that had none.", "In 14 random cases with no spin in the narrower cells, VASP's r²SCAN+rVV10 gave the saddles' heights over their two ends within 0.008 eV of this program's on average (1.0% of their mean size), and 0.04 eV at worst."], "outcome": "The top is a saddle that was converged on DFT's forces, with a negative curvature along its mode. DFT relaxations from its two sides gave the structures before and after it. Those could stop at 0.05 eV/Å, so either may be a shelf and no true minimum.", "top_above_the_reactants_eV": {"covered": {"r²SCAN+rVV10": 0.38, "optB88-vdW": 0.29, "RPBE": 0.16}, "clean": {"rev-vdW-DF2": 0.13, "r²SCAN+rVV10": 0.19, "optB88-vdW": 0.15, "RPBE": 0.11}}, "top_above_the_free_molecule_eV": {"covered": {"r²SCAN+rVV10": -2.9, "optB88-vdW": -2.22, "RPBE": 0.35, "signs": "differ, but only by RPBE's"}, "clean": {"rev-vdW-DF2": -3.2, "r²SCAN+rVV10": -3.76, "optB88-vdW": -3.09, "RPBE": -1.44}}, "rise_of_the_top_from_the_clean_face_eV": {"r²SCAN+rVV10": 0.86, "optB88-vdW": 0.87, "RPBE": 1.79, "signs": "agree"}, "entrance": "PET-MAD pressed the molecule through the layer onto the slab and lifted it off in several ways, and DFT relaxed only the highest point of the lowest one or two, with the height of its centre held and springs that keep its bonds from stretching far, which can raise it. A point whose layer then moved by over 0.8 Å is passed over, so the easiest way in may be lower. It lay 5.2 Å from the slab, and at -0.20 eV against the free molecule in rev-vdW-DF2. So no clear barrier over the gas was seen, but the potential may hide one further in.", "rates": {"about": "By transition-state theory, at kT/h over the highest in free energy of the top and the two sides, with no tunnelling, diffusion or count of equivalent paths. Where two fragments meet, a constant is per site, and is to be multiplied by both coverages. The adsorbate's atoms vibrate harmonically on a rigid slab, with imaginary modes and those under 50 cm⁻¹ raised to that, which understates the entropy of what is loosely bound. They leave out the layer's own vibrations and the entropy of its arrangements. The products apart have no energy here, so no rise to them is counted.", "°C": [200, 300, 400], "forward": {"rev-vdW-DF2_zero_point_change_to_the_top_eV": -0.01, "rev-vdW-DF2_prefactor_over_the_top_at_300_°C_per_s": "2.2e+12", "log10_rate_constant_per_s": {"rev-vdW-DF2": [9.0, 9.6, 10.0], "r²SCAN+rVV10": [8.3, 9.0, 9.5], "optB88-vdW": [9.3, 9.9, 10.2], "RPBE": [10.6, 11.0, 11.2], "range": [2.0, 1.7], "range_without_RPBE": [1.0, 0.9, 0.7]}}, "from_the_gas": {"about": "Of an ideal gas that is trapped at every collision, and then either leaves or takes this step, on 15 sites a nm². It assumes a free way to where the path begins, which may be a ready hole in the layer, so the real chance may be orders of magnitude lower.", "collisions_per_site_and_s_at_10_Pa": [4600.0, 4200.0, 3800.0], "log10_chance_per_collision_if_the_way_in_is_free": {"rev-vdW-DF2": [0.0, 0.0, 0.0], "r²SCAN+rVV10": [0.0, 0.0, 0.0], "optB88-vdW": [0.0, 0.0, 0.0], "RPBE": [-10.9, -10.1, -9.6], "range": [10.9, 10.1, 9.6], "range_without_RPBE": [0.0, 0.0, 0.0]}}}, "in_rev-vdW-DF2": {"apart": {"IrCl(CO)3*": "Ir to 3 Ir; C to 1 Ir (×2); Cl to 1 Ir"}, "along_the_path": {"before": {"eV_against_the_top_on_the_structures_mesh": -0.2, "parting_Ir1–Cl8_Å": 2.6, "bonded": "Ir to 3 Ir; C to 1 Ir (×2); Cl to 1 Ir"}, "top": {"eV_against_the_top_on_the_structures_mesh": 0.0, "parting_Ir1–Cl8_Å": 2.75, "bonded": "Ir to 3 Ir; C to 1 Ir (×2); Cl to 1 Ir"}, "after": {"eV_against_the_top_on_the_structures_mesh": -0.26, "parting_Ir1–Cl8_Å": 3.79, "bonded": "Ir to 3 Ir; C to 1 Ir (×2); Cl to 3 Ir"}}, "at_the_top": {"bonds_to_the_slab_Å": {"Ir1–Ir(s)": [2.65, 2.8, 2.88], "C2–Ir(s)": [2.0], "C6–Ir(s)": [2.01], "Cl8–Ir(s)": [2.44]}, "own_bonds_Å": {"Ir1–C2": 2.04, "C2–O3": 1.19, "Ir1–C4": 1.87, "C4–O5": 1.16, "Ir1–C6": 2.0, "C6–O7": 1.19, "Ir1–Cl8": 2.75}, "bader_charge_e": -0.66, "bader_charges_e": {"Ir1": 0.48, "C2": 0.83, "O3": -1.1, "C4": 0.94, "O5": -1.09, "C6": 0.78, "O7": -1.1, "Cl8": -0.39}, "work_function_eV": {"the_layer_alone": 4.7, "with_it": 5.33}, "wavenumbers_cm-1": "17 49 60 73 80 120 126 134 161 217 240 252 387 420 430 440 462 491 499 502 578 1728 1763 1986", "to_the_nearest_spectators_Å": ["O7–H(l) 2.31", "O3–H(l) 2.46", "Ir1–H(l) 2.65"], "structure_Å": "Ir1 0.00 0.00 2.16; C2 -1.89 -0.76 1.99; O3 -2.60 -1.26 2.80; C4 0.46 -0.07 3.97; O5 0.80 -0.11 5.08; C6 -0.27 1.97 2.02; O7 -0.33 2.85 2.83; Cl8 0.58 -2.68 2.10; Ir(s) -1.74 -0.51 0.02; Ir(s) 1.07 -0.48 -0.22; Ir(s) -0.32 1.90 0.01; Ir(s) -0.31 -2.86 -0.16; H(l) 1.86 3.56 2.74; H(l) -4.67 -2.54 2.41; H(l) 2.63 0.36 2.19"}}, "notes": ["In RPBE the reactant lies above the free molecule at this structure, so barriers and rates from that state mean little there."], "doubts": ["Some of these results are doubtful; see the notes after them."], "notes_on_the_results": {"doubts": ["In rev-vdW-DF2 2 of 5 starts of IrCl(CO)3* didn't stay as they were. The lowest of those became Ir(CO)3* + Cl*, 0.01 eV below the given state, which may be short-lived.", "On PET-MAD 7 of 56 starts of IrCl(CO)3* broke up, so it may split where it reaches the slab, as most of those starts put it in a ready hole in the layer. Its state is only the lowest that stayed whole.", "On PET-MAD 22 of 64 starts of IrCl(CO)3* on the clean face broke up, so it may split as it lands. Its state is only the lowest that stayed whole.", "On a rigid slab the saddle has no imaginary mode, so its lowest one is left out of the rates."]}, "run_times": ["a search for a fragment's layers with the learned potential PET-MAD (173 atoms): 4,921 s on 16 vCPUs (AMD EPYC).", "anneals by molecular dynamics, and relaxations with a learned potential, and not DFT (124 atoms): 116 s on one shared H100.", "relaxations with a learned potential, and not DFT (124 atoms): 2 s on one shared H100.", "rev-vdW-DF2 relaxation of a slab in our DFT code, 5 runs (124 atoms): 97 to 266 s each on 16 vCPUs (AMD EPYC, Intel Xeon).", "rev-vdW-DF2 single point on a slab in our DFT code, with a search for lower electronic states, 4 runs (124 to 132 atoms): 52 to 1,009 s each on 16 vCPUs (AMD EPYC).", "a search for a fragment's poses with the learned potential PET-MAD (104 atoms): 757 s on 16 vCPUs (AMD EPYC).", "a search for a step's saddles with the learned potential PET-MAD, 2 runs (104 to 132 atoms): 910 to 2,090 s each on 16 vCPUs (AMD EPYC).", "a search for a fragment's poses among spectators with the learned potential PET-MAD (132 atoms): 2,247 s on 16 vCPUs (Intel Xeon).", "rev-vdW-DF2 search for a saddle and its ends in our DFT code, with the learned potential PET-MAD choosing the steps (132 atoms): 1,345 s on 16 vCPUs (AMD EPYC).", "r²SCAN+rVV10 single point on a slab in our DFT code, with a search for lower electronic states, 2 runs (124 to 132 atoms): 284 to 505 s each on 16 vCPUs (AMD EPYC, Intel Xeon).", "optB88-vdW single point on a slab in our DFT code, with a search for lower electronic states, 2 runs (124 to 132 atoms): 83 to 304 s each on 16 vCPUs (AMD EPYC, Intel Xeon).", "RPBE single point on a slab in our DFT code, with a search for lower electronic states, 2 runs (124 to 132 atoms): 77 to 174 s each on 16 vCPUs (Intel Xeon).", "rev-vdW-DF2 force constants of an adsorbate by finite differences in our DFT code, 2 runs (132 atoms): 692 to 1,021 s each on 16 vCPUs (AMD EPYC, Intel Xeon)."]}